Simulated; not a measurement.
{"formula": "SrSAt", "space_group": "C2/m", "property": "refractive index and optical absorption", "method": {"name": "r²SCAN with spin–orbit coupling, by independent particles, with the shift that would give HSE06's gap without the coupling, and without excitons, local fields or phonons", "program": "dft", "known_error": "In our tests it missed 15 measured gaps of compounds of Tl, Pb or Bi by 0.4 eV on average, mostly too low, and eight refractive indices were 4% too high."}, "notes": ["Each transition is smeared by 0.1 eV, which limits how well an onset is placed.", "Local fields would lower the index and the absorption most for light polarised perpendicular to its layers. In our tests on four layered semiconductors, that index less the one within the layers was 0.2 to 0.6 too high, so a large birefringence may be half the real one, and a small one many times too small or of the wrong sign.", "The remaining notes are on the crystal's structure and ground state.", "Nearly all the compounds of At from which the hull is built are copies of like elements' compounds, so a missing competing phase is likelier than usual.", "Spin–orbit coupling, left out unless a result names it, is strong in At. In our r²SCAN tests it raised four astatides' formation energies by 0.2 eV per At atom, lowered KAtF₄'s by as much, and narrowed the astatides' gaps by up to 0.9 eV.", "The gap in r²SCAN+rVV10 is typically 20 to 30% too narrow, by our tests.", "With spin–orbit coupling a gap in r²SCAN+rVV10 is usually too narrow, so it needn't be nearer the real one than the gap without."], "structure": {"cell": {"a": 7.789, "b": 5.206, "c": 11.252, "beta": 104.46}, "sites": [["Sr", "4i", 0.1681, 0, 0.3247], ["S", "4i", 0.4377, 0, 0.5747], ["At", "4i", 0.2568, 0, 0.8482]], "relaxed_in": "r²SCAN+rVV10", "starting_structure": "a guess, made by putting other elements into another crystal's structure, with its cell estimated from like compounds, by learned potentials and a fit to DFT's volumes"}, "values": {"refractive_index_at_long_wavelengths": 2.14, "electronic_permittivity": 4.58, "refractive_index_at_589_nm": 2.28, "refractive_index_at_589_nm_by_polarisation": {"at 38° from a": 2.09, "along b": 2.1, "at 23° from c": 2.62}, "birefringence_at_long_wavelengths": 0.355, "birefringence_at_589_nm": 0.531, "abbe_number": 8.5, "onset_of_direct_absorption_at_1_per_μm_eV": 2.95, "onset_above_band_gap_eV": 0.05, "onset_of_direct_absorption_at_10_per_μm_eV": 3.13, "direct_absorption_at_589_nm_per_μm": 0, "efficiency_of_an_ideal_solar_cell_0.5_μm_thick_by_direct_absorption_percent": 5.1}, "ground_state": {"method": "r²SCAN+rVV10", "program": "dft", "energy_above_hull_meV_per_atom": 27, "magnetic_order": "none"}, "notes_on_the_results": {"notes": ["Every transition is moved up by 0.66 eV, which without the coupling would make the least direct gap 3.54 eV, as in HSE06. The coupling narrows r²SCAN's least direct gap by 0.59 eV, to 2.29 eV, which the shift makes 2.95 eV. It narrows r²SCAN's band gap by 0.51 eV, and the same change turns the 3.42 eV in HSE06 into 2.91 eV.", "Some polarisation reaches 1 per μm at 2.95 eV, and at 3.09 eV all of them do, a spread of 0.14 eV. The first polarisation lies at 29° from c and the last at 38° from a, 85° apart.", "Up to 10 eV, the mean ε₂, smoothed by 0.1 eV, has peaks of 3.6 at 3.4 eV and 6.9 at 8.0 eV.", "Sunlight (AM1.5G) offers 2.4 mA/cm² above the band gap of 2.91 eV, of which a film 500 nm thick on a mirror, with no reflection at its front, absorbs 2.1. With only the radiative loss of a perfect absorber with that gap, a film's efficiency would be 5.1%.", "Without the coupling, by the same functional and shift, absorption would reach 1 per μm at 3.54 eV, which is 0.12 eV above its band gap of 3.42 eV; the spread between polarisations would be 0.14 eV; the index at 589 nm would be 2.19; the Abbe number would be 13.9; a film's efficiency would be 1.1%.", "HSE06's own gap with the coupling is 2.78 eV, where this spectrum takes 2.91."]}, "run_times": {"this_property": ["r²SCAN single point, 2 runs (6 atoms): 13 s (42 k-points) and 24 s (192 k-points) on 4 vCPUs (Intel Xeon).", "r²SCAN single point with band energies, 2 runs (6 atoms, 42 k-points): 25 s (bands at 57 k-points) and 37 s (bands at 105 k-points) on 4 vCPUs (Intel Xeon).", "HSE06 single point with band energies (6 atoms, 42 k-points, bands at 9 k-points): 14 s on 16 vCPUs (Intel Xeon).", "r²SCAN+SOC single point with band energies (6 atoms, 42 k-points, with a search for the band edges over many further k-points): 2.9 min on 16 vCPUs (Intel Xeon).", "r²SCAN+SOC single point with independent-particle optics (6 atoms, 72 k-points, 1,944-point k-mesh for the optics, 96 empty bands): 30 min on 16 vCPUs (Intel Xeon).", "r²SCAN single point with independent-particle optics (6 atoms, 72 k-points, 1,944-point k-mesh for the optics, 48 empty bands): 2.8 min on 16 vCPUs (Intel Xeon).", "r²SCAN single point with independent-particle optics (6 atoms, 72 k-points, 48 empty bands, k·p interpolation between the k-points): 8.0 min on 4 vCPUs (Intel Xeon).", "Together these used 10 vCPU-hours."]}}